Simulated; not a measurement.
{"formula": "Ti2Co2RhIrAl2", "space_group": "P-4m2", "property": "magnetic ground state among collinear orders", "method": {"name": "r²SCAN", "program": "dft", "known_error": "On metals of V to Ni other than oxides and halides in our tests, it told rightly whether a magnet has a net moment or is an antiferromagnet in 82 of 96, made strong magnets' net moments 14% too large on average, and gave moments to 13 of 22 that have no magnetic order. Its competing phases and elements may have used any of our builds. Put on one zero, their energies agreed within 0.13 meV per atom in nine of ten, but about one magnetic run in fifty ended in another state."}, "notes": ["The moments are spins alone, and a site's is that within a sphere whose radius is about 0.4 of its atom's shortest bond.", "A label such as Co1 counts that element's sites, in the structure's order.", "The values with spin–orbit coupling rest on a further run, with no atom moved and the spins started along c. All the others leave it out.", "The polarisation is averaged over about 0.1 eV.", "Moments that are too large can reverse the polarisation's sign, as they do in iron.", "In our tests r²SCAN made most magnetic metals' net moments too large, a few by over half. A weak moment can be several times too large, and even a large one may not be real."], "caution": "Some of these results are doubtful; see the notes after them.", "structure": {"cell": {"a": 4.232, "c": 5.98}, "sites": [["Ti", "2g", 0, 0.5, 0.2496], ["Co", "1a", 0, 0, 0], ["Co", "1c", 0.5, 0.5, 0.5], ["Rh", "1b", 0.5, 0.5, 0], ["Ir", "1d", 0, 0, 0.5], ["Al", "2g", 0, 0.5, 0.7511]], "relaxed_in": "r²SCAN", "starting_structure": "a calculated one from the Open Quantum Materials Database"}, "values": {"magnetic_order": "ferrimagnetic", "kind_of_order_is_decided_in_this_method": false, "net_moment_μB_per_formula_unit": 0.07, "magnetisation_T": 0.007, "site_moments_μB": {"Co1": -1.37, "Co2": 1.42, "Rh": -0.1, "Ir": 0.08}, "spin_polarisation_at_fermi_level_percent": 2, "with_spin_orbit": {"sizes_of_spin_moments_μB": {"Co": 1.39}, "net_spin_moment_μB_per_formula_unit": 0.07}, "without_it_on_the_same_k_points": {"sizes_of_spin_moments_μB": {"Co": 1.39}, "net_spin_moment_μB_per_formula_unit": 0.08}, "list_of_orders": [{"order": "the ground state's order (spins opposed in all of the Co1–Co2 pairs at 4.23 Å, none of the Co1–Co1 pairs at 4.23 Å and none at 5.98 Å)", "energy_meV_per_magnetic_atom": -33}, {"order": "spins opposed in half of the Co1–Co2 pairs at 4.23 Å, all of the Co1–Co1 pairs at 4.23 Å and none at 5.98 Å", "energy_meV_per_magnetic_atom": -33}, {"order": "parallel spins", "energy_meV_per_magnetic_atom": 0}]}, "ground_state": {"method": "r²SCAN", "program": "dft", "energy_above_hull_meV_per_atom": 0}, "notes_on_the_results": {"notes": ["Another order lies about as low in the rougher runs, and the net moment is small, so the kind of order isn't decided.", "By their coarse meshes of k-points, the list's energies can be several meV off.", "Spins are opposed in all of the Co1–Co2 pairs at 4.23 Å and in none of the Co1–Co1 pairs at 4.23 Å.", "This is the lowest state found from ten collinear starts. The list's distances and energies, per Co, are from rougher runs with fewer k-points, on the structure relaxed from parallel spins. With the two compared states relaxed and with the full k-points, this state lies 31 meV per Co below parallel spins. The list leaves out further states, from +0.1 up."]}}